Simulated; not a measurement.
{"formula": "CaZn2Ga3", "space_group": "P6/mmm", "property": "electric field gradients and quadrupole couplings", "method": {"name": "r²SCAN", "program": "dft", "known_error": "In our tests on 74 crystals, 83 quadrupole couplings of various elements lay typically 10% from the measured ones, and within 25% four times in five, though small ones can be far off."}, "notes": ["The gradients are for atoms at rest. Vzz is the tensor's principal value of largest size. A coupling is the size of eQVzz/h, for the isotope's tabulated quadrupole moment Q (Stone, IAEA, INDC(NDS)-0833, 2021)."], "caution": "Some of these results are doubtful; see the notes after them.", "structure": {"cell": {"a": 5.595, "c": 4.123}, "sites": [["Ca", "1a", 0, 0, 0], ["Zn", "2c", "1/3", "2/3", 0], ["Ga", "3g", 0.5, 0, 0.5]], "relaxed_in": "r²SCAN", "starting_structure": "a calculated one from the Alexandria database"}, "values": {"sites": {"Ca": {"Vzz_1e21_V_per_m2": 0.79, "asymmetry": 0.0, "isotope": "43Ca", "quadrupole_coupling_size_MHz": 0.781, "highest_NQR_line_MHz": 0.167}, "Zn": {"Vzz_1e21_V_per_m2": -3.47, "asymmetry": 0.0, "isotope": "67Zn", "quadrupole_coupling_size_MHz": 10.2, "highest_NQR_line_MHz": 3.07}, "Ga": {"Vzz_1e21_V_per_m2": -2.59, "asymmetry": 0.79, "Vzz_axis": "along c", "isotope": "69Ga", "quadrupole_coupling_size_MHz": 10.7, "highest_NQR_line_MHz": 5.87}}}, "ground_state": {"method": "r²SCAN", "program": "dft", "energy_above_hull_meV_per_atom": 135, "magnetic_order": "none"}, "notes_on_the_results": {"notes": ["By Löwdin's projections, Ga's p orbital along the axis of Vzz holds 1.06 electrons, and the two across it 0.80 each on average. These counts move charge from anions to cations, so they compare only between sites with like neighbours, and to about 0.03 electron. In our tests such counts followed large changes of a gradient, but not always those of about 10%.", "At Ca and Zn, a coarser mesh of k-points may change the gradient by up to a quarter, or by 0.04 × 10²¹ V/m² where it is small."]}, "run_times": {"this_property": ["r²SCAN single point with electric field gradients (6 atoms, 4,500 k-points): 15 s on 16 vCPUs (Intel Xeon).", "r²SCAN single point with electric field gradients (6 atoms, 2,304 k-points): 31 s on 4 vCPUs (Intel Xeon).", "r²SCAN single point (6 atoms, 972 k-points): 19 s on 4 vCPUs (Intel Xeon).", "Together these used 7.3 vCPU-minutes."]}}